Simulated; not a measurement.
{"formula": "KLiCuF6", "space_group": "C2/m", "property": "relaxed structure and formation energy", "method": {"name": "r²SCAN", "program": "dft", "known_error": "On oxides and halides in our tests, it missed measured formation enthalpies by 0.07 eV per atom and volumes by 1% on average. Its competing phases and elements may have used any of our builds. Put on one zero, their energies agreed within 0.13 meV per atom in nine of ten, but about one magnetic run in fifty ended in another state."}, "notes": ["The hull is built from a list of measured and predicted phases of these elements, in the same method. Most of those were relaxed by a learned potential and then loosely by DFT, which in a few left the potential's cell as it was.", "In our tests the cohesive energies of 22 transition metals missed by 0.4 eV per atom on average, and a compound carries its elements' errors in proportion.", "A label such as Li1 counts that element's sites, in the structure's order.", "The formation energy is relative to bcc K, bcc Li, fcc Cu and F₂ molecules.", "Our list of phases has no other structure of this formula, so none was compared.", "Its gap is called direct or indirect in the zone of the magnetic cell, which is twice as large as the crystal's primitive cell and folds its bands.", "r²SCAN can choose the wrong magnetic order, or give one to a crystal that really has none."], "caution": "Some of these results are doubtful; see the notes after them.", "structure": {"cell": {"a": 11.692, "b": 7.242, "c": 6.646, "beta": 124.21}, "sites": [["K", "4i", 0.3519, 0, 0.6216], ["Li", "2a", 0, 0, 0], ["Li", "2c", 0, 0, 0.5], ["Cu", "4e", 0.25, 0.25, 0], ["F", "4i", 0.0807, 0, 0.3235], ["F", "4i", 0.2302, 0, 0.0736], ["F", "8j", 0.0926, 0.3018, 0.9687], ["F", "8j", 0.1583, 0.2001, 0.6816]], "relaxed_in": "r²SCAN", "before_relaxation": {"source": "a calculated one from the Alexandria database", "space_group": "Imma", "cell": {"a": 6.616, "b": 7.574, "c": 10.18}, "sites": [["K", "4e", 0, 0.25, 0.5932], ["Li", "4c", 0.25, 0.25, 0.25], ["Cu", "4a", 0, 0, 0], ["F", "4e", 0, 0.25, 0.337], ["F", "4e", 0, 0.25, 0.9604], ["F", "16j", 0.1983, 0.0288, 0.1221]]}}, "values": {"formation_energy_eV_per_atom": -2.138, "energy_above_hull_meV_per_atom": 59, "cohesive_energy_eV_per_atom": 3.43, "band_gap_eV": 0.51, "gap_is_direct": true, "least_direct_gap_eV": 0.51, "density_g_per_cm3": 3.19, "volume_Å3_per_atom": 12.93, "magnetic_order": "antiferromagnetic", "kind_of_order_is_decided_in_this_method": true, "net_moment_μB_per_formula_unit": 0.0, "dimensions_of_bonding": 3, "is_polar": false, "nearest_neighbours_Å": {"Cu–F": 1.77, "Li–F": 1.8, "K–F": 2.63}, "neighbours": {"K": "10 F at 2.63 to 3.08 Å [2 more F at 3.68 Å]", "Li1": "8 F (2 at 1.80, 2 at 2.45 and 4 at 2.50 Å, the nearest two 180° apart) [distorted LiF₈ hexagonal bipyramid]", "Li2": "6 F (2 at 1.87 and 4 at 2.11 Å, the nearest two 180° apart) [LiF₆ octahedron, uneven bonds, angles 77 to 103°]", "Cu": "6 F (2 at 1.77, 2 at 1.79 and 2 at 1.92 Å) [CuF₆ octahedron]", "F1": "2 Li at 1.80 and 1.87 Å (130° apart) and 1 K at 2.63 Å", "F2": "2 Cu at 1.92 Å (141° apart), 1 Li at 2.45 Å and 1 K at 3.08 Å", "F3": "1 Cu at 1.77 Å, 1 Li at 2.50 Å and 2 K at 2.81 and 2.83 Å", "F4": "1 Cu at 1.79 Å, 1 Li at 2.11 Å and 2 K at 2.90 and 2.92 Å"}, "shortest_distances_of_other_pairs_Å": {"Li–Li": 3.32, "Li–Cu": 3.44, "Cu–Cu": 3.62, "K–Li": 3.72, "K–Cu": 3.79}, "lowest_mixture_of_other_formulas": [{"formula": "K2LiCuF6", "space_group": "Fm-3m", "share_of_atoms": 0.556, "formation_energy_eV_per_atom": -2.63, "structure_is_from": "the Materials Project"}, {"formula": "LiCuF4", "space_group": "P2_1/c", "share_of_atoms": 0.333, "formation_energy_eV_per_atom": -2.191, "structure_is_from": "the Materials Project"}, {"formula": "F2", "space_group": "C2/c", "share_of_atoms": 0.111, "formation_energy_eV_per_atom": -0.048, "structure_is_from": "the Materials Project"}], "energy_above_that_mixture_meV_per_atom": 59}, "notes_on_the_results": {"notes": ["A learned potential took the first steps in at least one of the crystal's relaxations, and DFT finished the one that gave this structure. No distortion of lower symmetry was looked for, except any that an order of spins or orbitals brings, so the crystal may be unstable against one.", "The crystal's relaxation began in space group Imma with 18 atoms in the primitive cell, and didn't keep that symmetry.", "Through its 8 F, Li1 shares edges with 4 Cu, and corners with 2 Li. Through its 6 F, Li2 shares corners with 2 Li (Li–F–Li 130°) and 4 Cu. Through its 6 F, Cu shares edges with 2 Li, and corners with 2 Li and 2 Cu (Cu–F–Cu 141°). That count leaves out K.", "Without a U, the gap in r²SCAN of a compound with moments on an open d shell can be several times too narrow."]}, "run_times": {"relaxation_and_ground_state": ["The learned potential PET-MAD, first guess at the structure, which DFT may not use (18 atoms): 14 s on 4 vCPUs (AMD EPYC).", "r²SCAN single point, 8 runs (18 atoms): from 17 s (5×5×5 k-mesh, light settings) to 26 s (45 k-points, spin-polarised) on 4 vCPUs (Intel Xeon), summing to 2.9 min.", "r²SCAN single point, 49 runs: from 9 s (18 atoms, 128 k-points, spin-polarised, light settings) to 1.7 min (36 atoms, 192 k-points, spin-polarised) on 16 vCPUs (Intel Xeon), summing to 22 min.", "r²SCAN relaxation, 10 runs: from 15 s (18 atoms, 75 k-points, 8 steps) to 83 s (36 atoms, 48 k-points, spin-polarised, 12 steps) on 16 vCPUs, summing to 7.9 min.", "r²SCAN single point, 24 runs (spin-polarised): from 18 s (18 atoms, 4×4×4 k-mesh, light settings) to 2.3 min (36 atoms, 32 k-points, light settings) on 4 vCPUs (Intel Xeon), summing to 22 min.", "r²SCAN relaxation, 2 runs (36 atoms, 48 k-points, spin-polarised): 24 s (2 steps) and 43 s (3 steps) on 16 vCPUs (Intel Xeon).", "r²SCAN relaxation, 2 runs (18 atoms, 192 k-points, spin-polarised): 3.0 min (17 steps) and 3.0 min (15 steps) on 4 vCPUs (Intel Xeon).", "r²SCAN single point with band energies, 2 runs (36 atoms, 96 k-points, spin-polarised): 58 s (bands at 73 k-points) and 85 s (bands at 115 k-points) on 16 vCPUs (Intel Xeon).", "Together these used 11 vCPU-hours."]}}